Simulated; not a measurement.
{"formula": "TiSi2", "space_group": "Fddd", "property": "relaxed structure and ground state", "method": {"name": "revPBE+D3", "program": "dft", "in_general": "The crystal is relaxed with density functional theory in a plane-wave PAW code, using revPBE+D3, with spin. That is revPBE, a GGA functional, with the D3(BJ) correction for dispersion forces. DFT starts from a learned potential's guess (PET-MAD or PET-OMat) where that lies near the starting structure, and from the starting structure too where the guess goes far. A few collinear magnetic orders are tried wherever a moment survives, and the relaxation keeps the starting symmetry unless such an order lowers it. All this is at 0 K, for perfectly ordered crystals, without zero-point energy, spin–orbit coupling or a Hubbard U."}, "values": {"volume_Å3_per_atom": 13.2, "density_g_per_cm3": 4.36, "formation_energy_eV_per_atom": -0.781, "band_gap_eV": 0.0, "magnetic_order": "none"}, "structure": {"origin_choice": 2, "cell": {"a": 4.687, "b": 8.037, "c": 8.409}, "sites": [["Ti", "8a", 0.125, 0.125, 0.125], ["Si", "16f", 0.125, 0.4615, 0.125]], "relaxed_in": "revPBE+D3", "starting_structure": "a measured one from the Crystallography Open Database", "before_relaxation": {"space_group": "Fddd", "origin_choice": 2, "cell": {"a": 4.8, "b": 8.268, "c": 8.552}, "sites": [["Ti", "8a", 0.125, 0.125, 0.125], ["Si", "16f", 0.125, 0.4617, 0.125]]}}, "measured": ["Measured at an unlisted temperature: a = 4.800 Å, b = 8.268 Å and c = 8.552 Å (Materials Research Society Symposia Proceedings 646 N4.3.1, 2001; COD 1532210). The relaxed volume is 6.7% smaller. In the measured cell, the relaxed fractional coordinates put every atom within 0.01 Å of its measured place."], "notes_on_the_results": {"notes": ["Relaxed TiSi₂: space group Fddd, 6 atoms in the primitive cell, 13.20 Å³ per atom, 4.36 g/cm³", "Neighbours: Ti has 10 Si (4 at 2.50, 4 at 2.69 and 2 at 2.70 Å) and 4 Ti at 3.14 Å. Si has 5 Si (2 at 2.49, 1 at 2.63 and 2 at 2.72 Å) and 5 Ti (2 at 2.50, 2 at 2.69 and 1 at 2.70 Å).", "Formation energy: −0.781 eV per atom, from ω-Ti (space group P6/mmm; revPBE+D3 puts this form 19 meV per atom lower than hcp Ti) and Si (space group Fd-3m).", "Magnetism: no moments. No lower state came from starting with parallel spins.", "Band gap (revPBE+D3): none, so it is a metal. The density of states at the Fermi level, averaged over about 0.1 eV, is 0.36 per eV per atom."]}, "run_times": {"this_calculation": ["revPBE+D3 single point, 5 runs (6 atoms): from 3 s (432 k-points, light settings) to 10 s (432 k-points, spin-polarised, light settings) on 4 vCPUs, summing to 26 s.", "revPBE+D3 relaxation (6 atoms, 8×8×8 k-mesh, 7 steps): 26 s on 4 vCPUs (Intel Xeon).", "revPBE+D3 relaxation (6 atoms, 1,080 k-points, 4 steps): 6 s on 16 vCPUs (AMD EPYC).", "revPBE+D3 single point with band energies (6 atoms, 9×9×9 k-mesh, bands at 428 k-points): 4 s on 4 vCPUs (AMD EPYC).", "s-dftd3, D3 dispersion energies at several volumes (6 atoms): 1 s on 4 vCPUs (Intel Xeon).", "Together these used 5.4 vCPU-minutes."]}}